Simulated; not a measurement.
{"formula": "KAg2PS4", "space_group": "I-42m", "property": "the band gap in the modified Becke–Johnson potential, a semilocal stand-in for a hybrid", "method": {"name": "the mBJ potential, starting from the crystal as relaxed in r²SCAN", "program": "VASP 6.6.1", "run_in": "mBJ", "in_general": "Tran and Blaha's potential (2009) is made for gaps. It is self-consistent on the ground state's structure and magnetic order, without spin–orbit coupling. In our tests against measured gaps, it erred by 0.2 eV without bias for 29 common s–p semiconductors, where r²SCAN was 0.55 too low. mBJ averaged 0.7 too low for wide-gap insulators, 0.4 for empty d shells and 1.3 for copper(I). Open d shells can be far off. VASP gives the potential and its levels, and our own scripts find the band edges.", "caveats": ["The authors of mBJ fitted its two parameters to the measured band gaps of 23 solids, and this crystal may have been among them."]}, "structure": {"cell": {"a": 6.632, "c": 8.247}, "sites": [["K", "2a", 0, 0, 0], ["Ag", "4d", 0, 0.5, 0.25], ["P", "2b", 0, 0, 0.5], ["S", "8i", 0.1813, 0.1813, 0.3601]], "relaxed_in": "r²SCAN", "starting_structure": "a measured one from the Crystallography Open Database"}, "values": {"band_gap_in_mBJ_in_eV": 2.45, "excess_of_the_least_direct_gap_over_the_band_gap_in_mBJ_in_eV": 0}, "notes_on_the_results": {"notes": ["Band gap in mBJ, by VASP, on the structure that r²SCAN gave: 2.45 eV, direct, at the zone-boundary point k = (0, 0, 1). Here k is in the reciprocal axes of the conventional cell.", "The potential's strength c, which follows from the cell's mean of |∇ρ|/ρ, is 1.29. Becke and Johnson's own potential has c = 1.", "Band gap in r²SCAN itself, by our DFT code in the ground state: 1.61 eV, indirect, from the zone-boundary point k = (0, 0, 1) to Γ."]}, "run_times": {"this_calculation": ["VASP, mBJ ground state and band-edge search (8 atoms, 75 k-points): 99 s on 16 vCPUs (Intel Xeon)."]}}